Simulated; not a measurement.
{"formula": "Bi4V2O11", "space_group": "Cm", "property": "band gap under pressure", "method": {"name": "r²SCAN, from cells of slightly less and more volume with the shape and atoms relaxed, at 0 K", "program": "dft", "known_error": "In our tests of r²SCAN on nine mostly stiff crystals without moments, the gap's dE/d ln V was on average 1.0 eV from the measured one and its dE/dP 7 meV per GPa, though a soft crystal's error per GPa can be many times that."}, "notes": ["The slopes leave out spin–orbit coupling, which can change them.", "The remaining notes are on the crystal's structure and ground state.", "With spin–orbit coupling a gap in r²SCAN is usually too narrow, so it needn't be nearer the real one than the gap without."], "caution": "Some of these results are doubtful; see the notes after them.", "structure": {"cell": {"a": 6.054, "b": 14.491, "c": 5.967, "beta": 101.22}, "sites": [["Bi", "4b", 0, 0.1653, 0], ["Bi", "4b", -0.0071, 0.3308, 0.5028], ["V", "2a", 0.4486, 0, 1.0067], ["V", "2a", 0.9811, 0, 0.5337], ["O", "2a", 0.0846, 0, 0.2999], ["O", "2a", 0.2053, 0, 0.7801], ["O", "2a", 0.6775, 0, 0.899], ["O", "4b", 0.2113, 0.2482, 0.8309], ["O", "4b", 0.1438, 0.234, 0.3171], ["O", "4b", 0.3372, 0.3993, 0.5449], ["O", "4b", 0.4376, 0.0995, 0.1566]], "relaxed_in": "r²SCAN", "starting_structure": "a calculated one from the Materials Project"}, "values": {"gap_slope_with_pressure_meV_per_GPa": -10.3, "gap_slope_with_log_volume_eV": 0.39, "least_direct_gap_slope_with_log_volume_eV": 0.44, "hydrostatic_bulk_modulus_GPa": 37.5}, "ground_state": {"method": "r²SCAN", "program": "dft", "energy_above_hull_meV_per_atom": 39, "band_gap_eV": 2.79, "band_gap_with_spin_orbit_eV": 2.57, "magnetic_order": "none"}, "notes_on_the_results": {"notes": ["With 2% less and more volume (steps of 0.02 in ln V), and the shape and atoms relaxed, the pressure changes by +0.79 and −0.71 GPa, which is a bulk modulus of 37.5 GPa. Each 1% of volume changes a by 0.45%, b by 0.20% and c by 0.46%, and the angles too.", "The r²SCAN gap changes by −5 meV when squeezed and by +10 meV when stretched, so dE/d ln V is 0.39 eV and dE/dP is −10.3 meV per GPa. The two sides differ, so that slope is rough.", "The least direct gap changes by −6 meV when squeezed and by +11 meV when stretched, so its dE/d ln V is 0.44 eV and its dE/dP is −11.6 meV per GPa. The two sides differ, so that slope is rough.", "Its elastic constants didn't settle whether the structure is mechanically stable, and these results are for it with its symmetry kept.", "A slope of under 1 eV in the volume is within the method's error, so even its sign is unsure.", "The remaining notes are on the crystal's structure and ground state.", "The crystal's relaxation moved far from the starting structure.", "Such an estimate is often off by about 10 meV per atom. The estimate rests on a structure that a learned potential relaxed, and DFT didn't.", "Another structure of this formula, one from the Materials Project in space group P2_1/c, lies 34 meV per atom below the crystal.", "Without spin–orbit coupling, a wide gap in r²SCAN of an oxide of Bi is typically within about 10% of the measured edge of absorption."]}, "run_times": {"this_property": ["r²SCAN relaxation in a fixed cell, 9 runs (17 atoms, 160 k-points): from 20 s (1 step) to 62 s (7 steps) on 16 vCPUs (AMD EPYC), summing to 6.4 min.", "r²SCAN single point with band energies, 3 runs (17 atoms, 36 k-points): from 10 s to 12 s (both of those: bands at 59 k-points) on 16 vCPUs (AMD EPYC), summing to 33 s.", "Together these used 1.8 vCPU-hours."]}}